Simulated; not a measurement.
{"formula": "Cs2YCu3F12", "space_group": "C2/m", "property": "relaxed structure and formation energy", "method": {"name": "r²SCAN", "program": "dft", "known_error": "On oxides and halides in our tests, it missed measured formation enthalpies by 0.07 eV per atom and volumes by 1% on average. Its competing phases and elements may have used any of our builds. Put on one zero, their energies agreed within 0.13 meV per atom in nine of ten, but about one magnetic run in fifty ended in another state."}, "notes": ["A learned potential took the relaxation's first steps, and DFT finished it. No distortion of lower symmetry was looked for, except any that an order of spins or orbitals brings, so the crystal may be unstable against one.", "The hull is built from a list of measured and predicted phases of these elements, in the same method. Most of those were relaxed by a learned potential and then loosely by DFT, which in a few left the potential's cell as it was.", "In our tests the cohesive energies of 22 transition metals missed by 0.4 eV per atom on average, and a compound carries its elements' errors in proportion.", "A label such as Cu1 counts that element's sites, in the structure's order.", "The formation energy is relative to bcc Cs, hcp Y (ferromagnetic in r²SCAN, unlike the real metal; the moments lower that metal by about 40 meV per Y atom), fcc Cu and F₂ molecules.", "Our list of phases has no other structure of this formula, so none was compared.", "Without a U, r²SCAN can turn an insulating oxide or halide with moments into a metal.", "r²SCAN can give a metal moments that are too large, or that the real one lacks, and can choose the wrong order."], "caution": "Some of these results are doubtful; see the notes after them.", "structure": {"cell": {"a": 12.515, "b": 7.45, "c": 7.669, "beta": 125.71}, "sites": [["Cs", "4i", 0.3983, 0, 0.169], ["Y", "2a", 0, 0, 0], ["Cu", "2c", 0, 0, 0.5], ["Cu", "4f", 0.25, 0.25, 0.5], ["F", "4i", 0.1034, 0, 0.8568], ["F", "4i", 0.2977, 0, 0.4976], ["F", "8j", 0.116, 0.1858, 0.5363], ["F", "8j", 0.1224, 0.2324, 0.1935]], "relaxed_in": "r²SCAN", "before_relaxation": {"source": "a calculated one from the Alexandria database", "space_group": "R-3m", "cell": {"a": 7.497, "c": 18.635}, "sites": [["Cs", "6c", 0, 0, 0.3881], ["Y", "3a", 0, 0, 0], ["Cu", "9d", 0.5, 0, 0.5], ["F", "18h", 0.128, 0.872, 0.175], ["F", "18h", 0.1466, 0.8534, 0.9406]]}}, "values": {"formation_energy_eV_per_atom": -2.689, "energy_above_hull_meV_per_atom": 34, "cohesive_energy_eV_per_atom": 4.23, "band_gap_eV": 0.0, "states_at_fermi_level_per_eV_per_atom": 0.03, "unenhanced_sommerfeld_coefficient_mJ_per_K2_per_mol_of_atoms": 0.06, "density_g_per_cm3": 4.42, "volume_Å3_per_atom": 16.13, "magnetic_order": "ferrimagnetic", "kind_of_order_is_decided_in_this_method": true, "net_moment_μB_per_formula_unit": 2.0, "dimensions_of_bonding": 3, "is_polar": false, "nearest_neighbours_Å": {"Cu–F": 1.9, "Y–F": 2.13, "Cs–F": 3.01}, "neighbours": {"Cs": "11 F at 3.01 to 3.45 Å [2 more F at 3.73 Å]", "Y": "6 F (2 at 2.13 and 4 at 2.21 Å) [YF₆ octahedron, angles 77 to 103°]", "Cu1": "6 F (4 at 1.90 and 2 at 2.24 Å) [CuF₆ octahedron, uneven bonds, angles 87 to 93°]", "Cu2": "6 F (2 at 1.91, 2 at 1.93 and 2 at 1.96 Å) [CuF₆ octahedron, angles 86 to 94°]", "F1": "1 Y at 2.13 Å, 1 Cu at 2.24 Å and 1 Cs at 3.01 Å", "F2 and F3": "2 Cu at 1.90 to 1.96 Å (144 to 145° apart) and 2 Cs at 3.11 to 3.45 Å", "F4": "1 Cu at 1.93 Å, 1 Y at 2.21 Å and 2 Cs at 3.31 and 3.36 Å"}, "shortest_distances_of_other_pairs_Å": {"Cu–Cu": 3.64, "Y–Cu": 3.74}, "lowest_mixture_of_other_formulas": [{"formula": "CsCu2F6", "space_group": "I4_1/amd", "share_of_atoms": 0.5, "formation_energy_eV_per_atom": -2.14, "structure_is_from": "the Materials Project"}, {"formula": "CsY3F10", "space_group": "P6_3mc", "share_of_atoms": 0.259, "formation_energy_eV_per_atom": -4.297, "structure_is_by_analogy": true}, {"formula": "CsCu2F5", "space_group": "P2_1/c", "share_of_atoms": 0.148, "formation_energy_eV_per_atom": -2.166}, {"formula": "CsCuF3", "space_group": "I4/mcm", "share_of_atoms": 0.093, "formation_energy_eV_per_atom": -2.352, "structure_is_by_analogy": true}], "energy_above_that_mixture_meV_per_atom": 34}, "notes_on_the_results": {"notes": ["The states at the Fermi level are averaged over about 0.1 eV. Its bands overlap so little that this average may be what gives it most of them, so they and the Sommerfeld coefficient are only rough.", "The crystal's relaxation began in space group R-3m with 18 atoms in the primitive cell, and didn't keep that symmetry.", "Through its 6 F, Y shares corners with 6 Cu. Through its 6 F, each Cu shares corners with 2 Y and 4 Cu (Cu–F–Cu 144 to 145°). That count leaves out Cs.", "Against the structure on which the magnetic orders were first compared, the lowest one's relaxation strains the crystal by up to 3.4% and shifts atoms by up to 0.24 Å.", "Any gap is under 0.05 eV, as the valence and conduction bands touch or nearly do. They are at most 0.01 eV apart."]}, "run_times": {"relaxation_and_ground_state": ["The learned potential PET-MAD, first guess at the structure, which DFT may not use (18 atoms): 15 s on 4 vCPUs (AMD EPYC).", "r²SCAN single point, 4 runs (18 atoms): from 11 s (4×4×4 k-mesh, light settings) to 21 s (50 k-points, spin-polarised) on 4 vCPUs (Intel Xeon), summing to 64 s.", "r²SCAN single point, 17 runs (spin-polarised): from 7 s (18 atoms, 5×5×5 k-mesh) to 56 s (36 atoms, 216 k-points) on 16 vCPUs, summing to 6.9 min.", "r²SCAN relaxation, 5 runs (spin-polarised): from 13 s (18 atoms, 5×5×5 k-mesh, 10 steps) to 1.9 min (36 atoms, 36 k-points, 12 steps) on 16 vCPUs, summing to 4.9 min.", "r²SCAN single point with band energies, 3 runs (18 atoms, 5×5×5 k-mesh, spin-polarised): from 29 s (bands at 14 k-points) to 54 s (bands at 148 k-points) on 16 vCPUs (Intel Xeon), summing to 1.9 min.", "Together these used 3.7 vCPU-hours."]}}